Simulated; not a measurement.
{"formula": "ErAl2", "space_group": "Fd-3m", "property": "surface energy and work function", "of": {"face": "(1 1 1)", "terminations": ["Er, with Al at 0.56 Å beneath it as cut", "3 Al, with Er at 1.69 Å beneath it as cut"]}, "method": {"name": "r²SCAN on a slab", "program": "our DFT code", "known_error": "In our r²SCAN tests, work functions were 0.2 eV too low on average and up to 0.7 (37 faces of 16 crystals), and five elements' mean surface energies within 21% of measurement; compounds' are untested."}, "notes": ["The surface stress is rough: in our test on one face of a metal, it went from 0.8 to 1.9 N/m with the mesh and the thickness.", "The cut breaks 34.3 Er–Al (3.23 Å), 11.4 Al–Al (2.75 Å) and 3.8 Er–Er (3.37 Å) bonds per nm², for the two new faces together.", "The slab's two sides differ, so its energy and stress are their means, and any pair of numbers is in the order of the terminations.", "The slab is bare and stoichiometric. A learned potential (PET-OMat) chose its cut and starting positions, from which r²SCAN relaxed it, with its middle held. A reconstruction may have been missed, and no other thickness was tried.", "The remaining notes are on the crystal's structure and ground state.", "Er is calculated as trivalent, with its 4f electrons held in the core, so their moment and levels are left out. Its PAW file is pslibrary's, regenerated with an added f projector that was set by agreement with VASP."], "caution": "The crystal's structure or ground state is in some doubt; see the notes after the results.", "values": {"mean_surface_energy_J_per_m2": 1.43, "work_function_eV": [3.35, 4.42], "mean_tensile_surface_stress_averaged_over_directions_N_per_m": 1.3, "outer_atoms_move_out_from_slab_middle_A": [{"Er": -0.1}, {"Al": -0.06}]}, "structure": {"origin_choice": 2, "cell": {"a": 7.78}, "sites": [["Er", "8a", 0.125, 0.125, 0.125], ["Al", "16d", 0.5, 0.5, 0.5]], "relaxed_in": "r²SCAN", "starting_structure": "a calculated one from the Materials Project", "slab": {"atoms": 18, "thickness_A": 13.5, "surface_cell": {"a": 5.5, "b": 5.5, "gamma": 120.0}}}, "ground_state": {"method": "r²SCAN", "program": "our DFT code", "energy_above_hull_meV_per_atom": 0, "magnetic_order_without_4f_moments": "none"}, "notes_on_the_results": {"notes": ["Another cut of this face gives 1.53 J/m², as the mean of its two sides.", "The remaining notes are on the crystal's structure and ground state.", "Learned potentials relaxed some other structures of this formula and put them higher, and DFT didn't calculate them, so one may still be lower."]}, "run_times": {"this_property": ["The learned potential PET-OMat, first guess at the structure, which DFT may not use (6 atoms): 10 s on 4 vCPUs (AMD EPYC).", "The learned potential PET-OMat, screening and relaxations of candidate slabs, 3 runs (at most 112 atoms): from 33 s (1 face) to 1.8 min (7 faces) on 16 vCPUs (AMD EPYC), summing to 3.0 min.", "Our DFT code, r²SCAN relaxation in a fixed cell, 6 runs (cell with vacuum): from 16 s (18 atoms, 49 k-points, 4 steps) to 87 s (36 atoms, 28 k-points, 4 steps) on 16 vCPUs (Intel Xeon), summing to 4.9 min.", "Our DFT code, r²SCAN single point, 8 runs: from 13 s (18 atoms, 100 k-points, cell with vacuum) to 2.0 min (36 atoms, 60 k-points, cell with vacuum) on 16 vCPUs (Intel Xeon), summing to 6.7 min.", "Our DFT code, r²SCAN single point, 3 runs (6 atoms): from 48 s (1,700 k-points) to 77 s (1,680 k-points) on 4 vCPUs (Intel Xeon), summing to 3.0 min.", "Together these used 4.1 vCPU-hours.", "These runs were for 6 cuts of its faces together."]}}